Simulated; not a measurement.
{"formula": "Ba8Bi3PI4", "space_group": "R-3m", "property": "Bader charges", "method": {"name": "r²SCAN+rVV10, with Bader's analysis of the density", "program": "our DFT code", "known_error": "In our tests on over 100 crystals, our DFT code's and VASP's mean charges of an element differed by 0.01 e in the median, and by about 0.3 e at most, in perchlorates, where our DFT code's match a calculation with all the electrons."}, "notes": ["A Bader charge is not an oxidation state: in a salt it's usually smaller, and in an alloy it also counts how the atoms share the space.", "Our own script averages the atoms' charges, and gives any maximum of the density on a bond between two like atoms of a non-metal or metalloid to those atoms.", "The values leave out spin–orbit coupling.", "The remaining notes are on the crystal's structure and ground state.", "The ground state's two gaps alone don't show whether spin–orbit coupling has inverted the bands.", "Without spin–orbit coupling, the gap in r²SCAN+rVV10 of a compound of Pb, Bi or Po can be far wider than the real one, as it is in PbTe and Bi₂Te₃.", "With spin–orbit coupling a gap in r²SCAN+rVV10 is usually too narrow, unless the bands are inverted, so it needn't be nearer the real one than the gap without."], "structure": {"cell": {"a": 10.02, "c": 24.635}, "sites": [["Ba", "6c", 0, 0, 0.241], ["Ba", "18h", 0.1591, 0.8409, 0.5713], ["Bi", "9d", 0.5, 0, 0.5], ["P", "3b", 0, 0, 0.5], ["I", "3a", 0, 0, 0], ["I", "9e", 0.5, 0, 0]], "relaxed_in": "r²SCAN+rVV10", "starting_structure": "a calculated one from the Alexandria database"}, "values": {"mean_charges_e": {"Ba": 1.34, "Bi": -1.79, "P": -1.94, "I": -0.84}, "mean_basin_volumes_Å3": {"Ba": 31.5, "Bi": 60.9, "P": 48.2, "I": 57.8}}, "ground_state": {"method": "r²SCAN+rVV10", "program": "our DFT code", "energy_above_hull_meV_per_atom": 13, "magnetic_order": "none"}, "run_times": {"this_property": ["Our DFT code, r²SCAN+rVV10 single point with Bader charges (16 atoms, 4×4×4 k-mesh): 76 s on 4 vCPUs (Intel Xeon)."]}}